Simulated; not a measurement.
{"formula": "DyPtIn", "space_group": "P-62m", "property": "Bader charges", "method": {"name": "r²SCAN, with Bader's analysis of the density", "program": "our DFT code", "known_error": "In our tests on ten compounds of lanthanides with 4f in the core, our DFT code's charge on the lanthanide was 0.03 to 0.08 e higher than VASP's, and no other element's differed by more."}, "notes": ["Sites are numbered by element in the order of the structure's list, and are given only where an element's atoms differ by 0.05 e or more.", "A Bader charge is not an oxidation state: in a salt it's usually smaller, and in an alloy it also counts how the atoms share the space.", "Our own script averages the atoms' charges, and gives any maximum of the density on a bond between two like atoms of a non-metal or metalloid to those atoms.", "Electrons between the atoms, as in an electride, count as an atom's unless the density has a maximum there.", "The values leave out spin–orbit coupling.", "The remaining notes are on the crystal's structure and ground state.", "Dy is calculated as trivalent, with its 4f electrons held in the core, so their moment and levels are left out. Its PAW file is pslibrary's, regenerated with an added f projector that was set by agreement with VASP.", "The ground state's values with spin–orbit coupling are our DFT code's without it, plus the changes that VASP finds in r²SCAN, since our DFT code can't add it with our PAW files that hold 4f electrons in the core."], "caution": "The crystal's structure or ground state is in some doubt; see the notes after the results.", "values": {"mean_charges_e": {"Dy": 1.63, "Pt": -1.75, "In": 0.11}, "charges_of_unlike_sites_e": {"Pt1": -1.58, "Pt2": -1.83}, "mean_basin_volumes_Å3": {"Dy": 16.5, "Pt": 27.0, "In": 20.9}}, "structure": {"cell": {"a": 7.626, "c": 3.84}, "sites": [["Dy", "3f", 0.4064, 0, 0], ["Pt", "1a", 0, 0, 0], ["Pt", "2d", "1/3", "2/3", 0.5], ["In", "3g", 0.7397, 0, 0.5]], "relaxed_in": "r²SCAN", "starting_structure": "a measured one from the Crystallography Open Database"}, "ground_state": {"method": "r²SCAN", "program": "our DFT code", "energy_above_hull_meV_per_atom": 0, "magnetic_order_without_4f_moments": "none"}, "notes_on_the_results": {"notes": ["The remaining notes are on the crystal's structure and ground state.", "Learned potentials relaxed some other structures of this formula and put them higher, and DFT didn't calculate them, so one may still be lower."]}, "run_times": {"this_property": ["Our DFT code, r²SCAN single point with Bader charges (9 atoms, 637 k-points): 44 s on 4 vCPUs (AMD EPYC)."]}}